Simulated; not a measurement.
{"formula": "AgAlSnS4", "space_group": "Imma", "property": "effective masses", "method": {"name": "r²SCAN without spin–orbit coupling or phonons, as the bare bands' conductivity masses, averaged over each edge's carriers at 300 K", "program": "The DFT code and BoltzTraP2 26.3.1", "known_error": "In our tests against HSE06 with spin–orbit coupling, r²SCAN's mean masses were 8% off for the electrons of 12 semiconductors and 13% off for the holes of nine, which were mostly too light."}, "notes": ["A carrier's mass is the harmonic mean over directions.", "The distance to the next band is the least at one k-point, among the states within 0.1 eV of the edge.", "Coordinates of k are in the reciprocal axes of the conventional cell.", "The remaining notes are on the crystal's structure and ground state.", "r²SCAN puts Cu's and Ag's filled d levels too high, so such a compound's gap is typically 0.6 to 1.1 eV too narrow, and can close."], "values": {"electron_mass_mₑ": 0.25, "electron_masses_by_direction_mₑ": {"along a": 0.23, "along c": 0.24, "along b": 0.3}, "electron_density_of_states_mass_mₑ": 0.24, "effective_density_of_conduction_states_at_300_K_per_cm3": 2.9e+18, "conduction_bottom_at": "Γ", "distance_to_the_next_conduction_band_eV": 0.3, "hole_mass_mₑ": 0.81, "hole_masses_by_direction_mₑ": {"along c": 0.68, "along a": 0.75, "along b": 1.1}, "hole_density_of_states_mass_mₑ": 4.9, "effective_density_of_valence_states_at_300_K_per_cm3": 2.8e+20, "valence_top_at": "near k = (0.22, 0.17, 0.35)", "distance_to_the_next_valence_band_eV": 0.0}, "structure": {"cell": {"a": 7.29, "b": 7.561, "c": 10.482}, "sites": [["Ag", "4e", 0, 0.25, 0.6427], ["Al", "4c", 0.25, 0.25, 0.25], ["Sn", "4a", 0, 0, 0], ["S", "8h", 0, 0.0339, 0.243], ["S", "8i", 0.24, 0.25, 0.015]], "relaxed_in": "r²SCAN", "starting_structure": "a calculated one from the Alexandria database"}, "ground_state": {"method": "r²SCAN", "program": "dft", "energy_above_hull_meV_per_atom": 17, "magnetic_order": "none"}, "run_times": {"this_property": ["r²SCAN single point with band energies, 2 runs (14 atoms, 72 k-points): 14 s (bands at 38 k-points) and 16 s (bands at 1 k-point) on 4 vCPUs (AMD EPYC).", "r²SCAN single point with band energies, 5 runs (14 atoms, 72 k-points): from 12 s (bands at 255 k-points) to 28 s (bands at 320 k-points) on 16 vCPUs (AMD EPYC), summing to 90 s.", "BoltzTraP2, band interpolation and Boltzmann transport (14 atoms, 7 bands, 762 irreducible k-points): 21 s on 4 vCPUs (Intel Xeon).", "Together these used 27 vCPU-minutes."]}}